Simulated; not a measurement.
{"formula": "GeVF5", "space_group": "C2/c", "property": "dielectric response", "method": {"name": "r²SCAN+U (U = 1 eV on V) finite displacements for the vibrations and the Born charges, by forces and Berry phases, and HSE06 perturbation theory for the electronic permittivity, at 0 K, in its magnetic order", "program": "dft", "known_error": "In our tests of this method on magnetic insulators in which HSE06 gave a value, most of them with a U, the electronic permittivity was typically 5% from the measured one (12 crystals, whose mean errors reached 10%), and the static one typically 7% (15, many measured at room temperature, whose mean errors reached 21%)."}, "notes": ["Perturbation theory here doesn't take r²SCAN with spin, so the electronic permittivity is HSE06's, on the same structure.", "The indices and the reflectance, at normal incidence, hold well below the gap and above the vibrations, and the polarisability is by Clausius and Mossotti's relation. A single permittivity is a mean over directions, and the single index and the reflectance follow from the mean electronic permittivity. The principal indices are listed lowest first, and the birefringence is their spread.", "Tensors have x along a and y in the plane of a and b, and a Born tensor is that of the atom at its site's listed position, with a row for each direction of the field. An element's sites are numbered in the structure's order.", "The listed frequencies are harmonic, at Γ and transverse, with each degenerate set given once. Stability away from Γ wasn't calculated.", "The remaining notes are on the crystal's structure and ground state.", "In our tests on five chlorides and bromides, the gap in r²SCAN with a U was up to 1.5 eV too narrow. We have tested no fluoride, whose gap may be several eV too narrow.", "r²SCAN+U can choose the wrong magnetic order, or give one to a crystal that really has none."], "caution": "Some of these results are doubtful; see the notes after them.", "structure": {"cell": {"a": 7.805, "b": 7.132, "c": 7.359, "beta": 105.58}, "sites": [["Ge", "4e", 0, 0.4525, 0.25], ["V", "4a", 0, 0, 0], ["F", "4e", 0, 0.9135, 0.25], ["F", "8f", 0.0716, 0.2586, 0.1087], ["F", "8f", 0.2417, 0.0687, 0.5486]], "relaxed_in": "r²SCAN+U (U = 1 eV on V)", "starting_structure": "a calculated one from the Alexandria database"}, "values": {"static_permittivity": null, "electronic_permittivity": 2.67, "ionic_permittivity": null, "refractive_index": 1.63, "principal_refractive_indices": [1.58, 1.625, 1.694], "birefringence": 0.114, "reflectance_below_the_gap": 0.058, "electronic_polarisability_Å3_per_formula_unit": 8.42, "static_permittivity_tensor": null, "electronic_permittivity_tensor": [[2.76, 0, 0.11], [0, 2.5, 0], [0.11, 0, 2.75]], "born_charges_e": [{"site": "Ge", "mean": 2.86, "tensor": [[3.08, 0, 0.98], [0, 2.58, 0], [0.6, 0, 2.92]]}, {"site": "V", "mean": 3.74, "tensor": [[4.12, -0.67, -0.16], [-0.17, 3.18, 0], [0.45, -0.33, 3.92]]}, {"site": "F1", "mean": -1.28, "tensor": [[-0.74, 0, 0.5], [0, -0.74, 0], [0.42, 0, -2.35]]}, {"site": "F2", "mean": -1.22, "tensor": [[-0.65, 0.44, 0.26], [0.24, -1.92, -0.66], [0.23, -0.93, -1.1]]}, {"site": "F3", "mean": -1.44, "tensor": [[-2.58, -0.24, -0.92], [-0.25, -0.59, -0.11], [-0.97, -0.07, -1.15]]}], "infrared_active_frequencies_cm-1": [31, 78, 117, 139, 166, 172, 191, 201, 218, 220, 253, 261, 309, 349, 378, 405, 436, 472, 484, 490, 548], "permittivity_that_each_adds": null, "other_optical_frequencies_cm-1": [9, 80, 116, 118, 135, 161, 208, 212, 243, 261, 262, 287, 310, 400, 419, 431, 558, 591], "highest_polar_longitudinal_frequency_cm-1": 669}, "ground_state": {"method": "r²SCAN+U", "program": "dft", "energy_above_hull_meV_per_atom": 35, "magnetic_order": "ferromagnetic", "kind_of_order_is_decided_in_this_method": false}, "notes_on_the_results": {"notes": ["The static permittivity is too unsure to count as a result. A polar vibration, at 31 cm⁻¹, is too near zero to tell whether the crystal would distort, since for such a vibration a real frequency under 31 cm⁻¹ can't be told from an imaginary one. As calculated, the static permittivity would be 5.32 along b, and from 7.18 to 287 in the plane of a and c, with a mean of 99.7. The polar vibrations' mean frequency, weighted by what each adds and taken over inverse squares, is only roughly 32 cm⁻¹.", "The lowest optical vibration's kinetic energy is 98% F, and the highest one's 98% F.", "Where the gap without exact exchange is narrow or closed, as it is here, HSE06's electronic permittivity can be far off.", "The structure's symmetry forbids piezoelectricity.", "For comparison, the crystal was relaxed again and calculated wholly in PBEsol, with a U of 2.4 eV on V. Its volume there is 2.4% larger. Its gap on the k-mesh is then 1.42 eV. That gives a mean electronic permittivity of 3.01 and a static one of 20.7, with the lowest vibration at 33 cm⁻¹. That relaxation, and any run in PBEsol with phonons or Berry phases, count in this record's times, but not in its values.", "The remaining notes are on the crystal's structure and ground state.", "The magnetic order is undecided, since the lowest states are too close to rank with confidence.", "The gap depends on the order: in r²SCAN+U and on the same k-points, another state, with opposed spins and no net moment, has a gap that is 0.10 eV wider."]}, "run_times": {"this_property": ["r²SCAN+U finite-difference Γ-point phonons with their ground state, 2 runs (14 atoms, spin-polarised): 6.6 min (147 k-points) and 16 min (484 k-points) on 16 vCPUs (AMD EPYC).", "r²SCAN+U single point with Berry-phase polarisation, 22 runs (14 atoms, 245 k-points, spin-polarised): 19 to 75 s each on 16 vCPUs (AMD EPYC), summing to 20 min.", "HSE06 single point (14 atoms, 45 k-points, spin-polarised): 3.5 min on 16 vCPUs (AMD EPYC).", "HSE06 DFPT permittivity and Born charges with their ground state (14 atoms, 45 k-points, further k-points of its own for the field's response, spin-polarised): 3.0 min on 32 vCPUs (AMD EPYC).", "PBEsol+U single point, 4 runs (14 atoms, spin-polarised): from 7 s to 10 s (both of those: 30 k-points, light settings) on 4 vCPUs (AMD EPYC), summing to 37 s.", "PBEsol+U single point (14 atoms, 192 k-points, spin-polarised): 13 s on 16 vCPUs (AMD EPYC).", "PBEsol+U search for the lowest filling of the orbitals, 2 runs (14 atoms, spin-polarised, light settings): 6 s (16 k-points) and 32 s (12 k-points) on 4 vCPUs (AMD EPYC).", "PBEsol+U relaxation, 2 runs (14 atoms, 48 k-points, spin-polarised): 8 s (2 steps) and 14 s (9 steps) on 16 vCPUs (AMD EPYC).", "PBEsol+U single point with band energies, 3 runs (14 atoms, 192 k-points, spin-polarised): from 10 s (bands at 17 k-points) to 22 s (bands at 108 k-points) on 16 vCPUs (AMD EPYC), summing to 47 s.", "PBEsol+U DFPT Γ-point phonons, permittivity and Born charges with their ground state (14 atoms, 147 k-points, 256-point k-mesh for the field's response in a reduced basis, spin-polarised): 18 min on 16 vCPUs (AMD EPYC).", "Together these used 19 vCPU-hours."]}}